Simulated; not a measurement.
{"material": "amorphous Si₄₄H₃₅C₂₁ at 1.864 g/cm³", "nominal_atomic_percent": {"C": 21.0, "H": 35.0, "Si": 44.0}, "how_its_cells_were_made": "Learned potentials (NEPs) cooled 6 melts of about 132 atoms (starting temperature 2900 to 3400 K) at 6.3 to 29 K/ps, at the stated density. Of several coolings of each, the amorphous one of lowest energy was annealed by the learned potential PET-MAD. The amorphous ones were 2 from NEP89 and 4 from the NEP fitted to PBEsol. VASP, in r²SCAN+rVV10 without spin, then relaxed each glass's atoms at 0 K. Springs hindered gas molecules from forming while it was hot. The density is an input. So fast a quench leaves far more dangling bonds than a real film has, and the composition may really crystallise or unmix.", "caution": "Some of these results are doubtful; see the notes after them.", "cell": "Number 2 of 6. One cell's values scatter about the glass's.", "atoms_in_the_cell": {"C": 27, "H": 46, "Si": 58}, "structure": {"method": "A learned potential's quench, last relaxed in r²SCAN+rVV10 by our DFT code.", "cubic_cell_side_angstrom": 12.122, "positions_angstrom": {"C": [[10.81, 8.83, 2.54], [6.73, 9.08, 9.9], [10.77, 6.7, 10.64], [7.88, 6.3, 10.45], [6.52, 11.83, 2.76], [4.73, 8.87, 2.55], [9.25, 6.48, 1.31], [1.25, 7.9, 10.57], [6.19, 10.56, 0.34], [8.05, 11.07, 7.55], [6.8, 4.6, 0.73], [2.03, 7.43, 3.8], [7.02, 6.37, 3.47], [7.83, 8.97, 3.09], [9.21, 10.83, 9.92], [3.12, 6.87, 0.73], [1.56, 9.07, 1.23], [9.29, 8.19, 8.15], [5.01, 2.17, 1.6], [11.2, 8.1, 5.27], [6.29, 7.57, 0.64], [4.03, 9.14, 11.46], [8.93, 0.01, 0.52], [3.7, 11.47, 1.29], [0.33, 6.23, 1.07], [11.26, 10.85, 0.3], [8.83, 8.87, 0.02]], "H": [[1.17, 0.09, 11.04], [6.77, 7.05, 8.02], [1.64, 7.85, 6.43], [2.6, 10.2, 3.47], [1.43, 4.75, 7.11], [4.15, 11.66, 10.51], [5.23, 5.82, 10.94], [7.99, 1.76, 7.75], [7.36, 4.31, 5.27], [2.6, 1.69, 0.32], [2.6, 1.37, 2.72], [5.79, 11.65, 6.13], [4.27, 6.17, 3.22], [11.29, 1.2, 1.66], [10.56, 2.26, 12.07], [0.51, 3.39, 0.88], [6.53, 11.9, 9.85], [10.8, 10.41, 7.58], [4.59, 7.39, 9.37], [1.51, 2.46, 9.58], [5.36, 1.4, 8.68], [4.73, 2.85, 6.85], [7.05, 4.33, 8.7], [1.24, 9.64, 8.4], [7.27, 2.28, 3.23], [8.59, 4.26, 2.81], [2.09, 0.31, 8.63], [11.77, 6.98, 8.12], [4.22, 9.68, 8.77], [5.22, 1.63, 4.35], [5.08, 7.56, 6.41], [4.31, 5.44, 7.32], [4.63, 3.68, 9.12], [2.88, 2.86, 4.74], [6.33, 9.33, 6.31], [2.85, 5.6, 10.42], [2.28, 6.59, 8.31], [1.14, 11.56, 2.35], [5.42, 4.13, 3.95], [11.73, 0.67, 6.16], [3.74, 9.21, 5.17], [10.82, 4.31, 2.19], [1.45, 3.76, 2.97], [1.43, 2.12, 7.19], [0.54, 10.12, 4.16], [4.49, 4.82, 2.26]], "Si": [[0.77, 7.27, 5.36], [11.22, 9.71, 4.18], [2.05, 4.01, 4.31], [8.32, 7.54, 4.3], [6.4, 7.89, 2.55], [6.93, 10.69, 6.09], [10.87, 7.74, 9.06], [9.1, 5.27, 6.83], [4.85, 8.79, 9.78], [4.49, 10.93, 11.76], [9.51, 10.54, 11.71], [0.4, 9.35, 9.6], [9.63, 7.49, 6.33], [10.39, 1.2, 5.74], [10.57, 7.27, 3.69], [11.76, 5.09, 10.19], [10.49, 12.06, 1.58], [2.19, 1.78, 8.43], [10.07, 0.39, 9.68], [12.05, 11.42, 10.79], [10.23, 4.15, 8.64], [9.3, 1.6, 11.6], [0.84, 4.64, 0.15], [7.65, 7.61, 9.06], [3.34, 8.8, 3.8], [0.55, 4.85, 5.9], [5.28, 10.64, 2.01], [2.2, 10.62, 1.9], [4.72, 6.16, 6.09], [8.97, 0.65, 7.56], [10.88, 5.78, 1.99], [9.5, 10.04, 8.21], [7.91, 5.36, 2.08], [5.07, 3.97, 1.21], [7.01, 9.05, 11.81], [10.66, 3.62, 6.34], [3.42, 1.23, 1.48], [7.47, 3.19, 11.64], [11.82, 9.26, 1.03], [2.44, 8.39, 11.81], [4.55, 8.04, 0.8], [5.8, 1.57, 11.99], [8.1, 4.5, 9.74], [1.62, 6.34, 9.61], [9.93, 11.67, 3.93], [1.71, 7.25, 1.92], [11.98, 7.44, 11.78], [7.4, 10.8, 9.36], [9.21, 7.0, 11.59], [9.13, 8.42, 1.82], [6.5, 6.05, 11.7], [4.43, 2.48, 8.26], [6.01, 1.5, 3.09], [3.19, 5.13, 0.04], [6.27, 5.12, 4.67], [7.72, 10.78, 3.81], [7.13, 12.08, 0.91], [3.24, 6.01, 4.28]]}}, "density": {"method": "It's an input.", "g_per_cm3": 1.86}, "pressure": {"method": "The static pressure at that density, in r²SCAN+rVV10 by our DFT code.", "known_error": "It was within 1.5 GPa of VASP's in 19 films. It depends on the quench, and isn't a prediction of a deposited film's stress.", "gpa": -1.4}, "thermal_conductivity": {"method": "Calculated by the harmonic theory of Allen and Feldman, in r²SCAN+rVV10 without spin, by our plane-wave PAW DFT code. That relaxed the cell's atoms again at its volume, to 0.003 eV/Å, and found its force constants by perturbation theory, at 500 eV and the k-point (¼, ¼, ¼). They were interpolated to 4×4×4 wavevectors, with the long-ranged forces of the Born charges. A mode's diffusivity sums its couplings to the others by the heat flux, and we gave that sum's delta function a Gaussian's standard deviation of 1.5 meV, which is four spacings of the lower half of the modes. The modes have Bose–Einstein statistics, and the structure is frozen at every temperature. Anharmonicity, the long free paths of sound waves, any electrons' heat and a film's interfaces are left out.", "known_error": "It failed its check, and can read far too low. For 17 films of silicon nitride, silicon and carbon at room temperature, it gave a median 0.7 of the measured value, and 0.4 to 1.0 for eight in ten. It told them apart no better than one constant does. Hydrogenated silicon came out at a third of the measured value, and a bulk diamond-like carbon at under a tenth. Three carbon films read 0.8 to 1.5 at room temperature, and 0.4 to 0.9 at 100 K.", "at_300_k_w_per_m_k": 0.475, "along_x_y_and_z_at_300_k_w_per_m_k": [0.547, 0.442, 0.435], "by_temperature_w_per_m_k": {"100 K": 0.227, "150 K": 0.322, "200 K": 0.39, "250 K": 0.439, "300 K": 0.475, "400 K": 0.522, "500 K": 0.55, "600 K": 0.568}}, "dielectric_response": {"method": "Perturbation theory in r²SCAN+rVV10 by our DFT code, on a shifted 2×2×2 mesh, with the ions' part from the harmonic modes at Γ. One soft mode can dominate that part in a cell.", "known_error": "These weren't checked against measurements, and defect levels in a quenched cell's gap can inflate them. In 16 cells the electronic constant was a median 7% above that of a method in VASP, and the static one 11%.", "electronic_dielectric_constant": 6.16, "static_dielectric_constant": 8.43, "mean_born_charges_e": {"C": -2.48, "H": -0.51, "Si": 1.55}}, "notes_on_the_results": {"caution": ["Some or all of this glass's cells have partly unmixed, into domains about as wide as a cell. So the values can depend on the cell's size, and needn't be a uniform glass's."], "remarks": ["The cells together hold free molecules, which a real film might lose: 1 C3H8, 3 CH4, 1 H6Si2."]}, "run_times": ["r²SCAN+rVV10 relaxation, perturbation theory with a field and Allen–Feldman sums in our DFT code (131 atoms): 1,889 s on 16 vCPUs (AMD EPYC)."]}